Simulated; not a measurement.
{"formula": "Sr2InTaO6", "space_group": "I4/m", "property": "point defect", "of": {"defect": "Sr on In's site"}, "method": {"name": "r²SCAN supercell at one k-point, searched from several starting structures in PBEsol, corrected for its size, and set against HSE06's band edges", "program": "VASP 6.6.1, with our DFT code for the band edges and the permittivity, and pydefect 0.10.1 for the correction"}, "notes": ["Charges from +3 to −1 were calculated, in a supercell of 60 atoms whose images lie 9.9 Å apart. There, at one mean-value k-point, away from Γ, VASP relaxed 15 defect structures with PBEsol, and then, with r²SCAN, the best at each charge that the defect held. A relaxation stops, often at its first step in the second functional, once it is predicted to gain under 4 meV more in the first or 8 meV in the second, and that gain is counted. One that runs out of steps may have up to 50 meV left. The size correction (after Kumagai and Oba) uses a static permittivity of 20 to 28 by axis.", "The band edges are HSE06's, by our DFT code, 5.9 eV apart. Aligned by the mean electrostatic potential, HSE06's valence-band top lies 0.75 eV below r²SCAN's, and its conduction-band bottom 0.31 eV above r²SCAN's, whose gap is 4.84 eV with the supercell's settings. These values leave out spin–orbit coupling, which narrows the ground state's gap by 0.04 eV. Unless it is said below, a deep level stays put while those edges move, so its depth changes by that edge's shift.", "Only the nearest neighbours are listed, so longer bonds may be left out.", "The remaining notes are on the crystal's structure and ground state.", "A real form can lie above another if it is made at high pressure or temperature. DFT can also misrank two forms, as r²SCAN puts rutile above anatase, and hcp Co above bcc.", "In a wide-gap oxide of Ti, V, Nb, Ta, Mo or W, the gap in r²SCAN is typically 0 to 15% below the measured edge of absorption, by our tests."], "caution": "Some of these results are doubtful; see the notes after them.", "structure": {"cell": {"a": 5.707, "c": 8.248}, "sites": [["Sr", "4d", 0, 0.5, 0.25], ["In", "2a", 0, 0, 0], ["Ta", "2b", 0, 0, 0.5], ["O", "4e", 0, 0, 0.2596], ["O", "8h", 0.2063, 0.3144, 0]], "relaxed_in": "r²SCAN", "starting_structure": "a calculated one from the Materials Project"}, "values": {"stable_charges": null, "transition_levels": null, "formation_energy_with_fermi_level_at_valence_band_top_eV": null, "formation_energy_with_fermi_level_in_mid_gap_eV": null}, "ground_state": {"method": "r²SCAN", "program": "our DFT code", "energy_above_hull_meV_per_atom": 7, "magnetic_order": "none"}, "notes_on_the_results": {"notes": ["The perfect crystal gains by a distortion that a defect or a carrier set off in another calculation, so it is probably unstable at 0 K, and these numbers are for the undistorted form.", "The defect's levels aren't settled, since at a charge of +1 the whole cell rearranged. Started from the same rearrangement, the perfect supercell gains nothing that matters in PBEsol, so the rearrangement is the defect's own, and reaches too far for this cell.", "The study goes on without counting those runs of the defect, so none of the numbers below is settled. That leaves no calculated state at a charge of +1, though one there may be stable. It may lie far lower, so any formation energy below may be far too high, and any charge beyond those that were calculated is a guess. As the Fermi level rises through the gap, the defect's charge goes from 0 to −1. (0/−1) lies 1.19 eV above the valence-band top and 4.71 eV below the conduction-band bottom: its hole traps itself on a pair of O that were 2.71 Å apart. That comes from the closed shell's own orbital, counted from the band edge, which avoids the self-interaction that spreads such a carrier. This level moves with that edge, so HSE06's shift is no part of its depth. A missing state could only deepen the acceptor level.", "At a charge of −1, it has 6 O at 2.32 Å, where In had 6 O at 2.14 Å. At a charge of 0 the defect has the trapped hole. It is shared by two O, which close from 2.71 to 2.29 Å and hold 50% and 38% of its orbital.", "Formation energy, not settled: 0.13 eV with the Fermi level in mid-gap (1.89 eV at the valence-band top and −2.82 eV at the conduction-band bottom), under the conditions of growth that favour the defect most, with chemical potentials, counted from the elements at 0 K, of −4.85 eV for Sr and −3.41 eV for In, in equilibrium with O₂ gas at 1000 K and 1 bar and solid Sr₆Ta₂O₁₁ (structure by analogy). Under the conditions that favour it least, it costs 2.22 eV more. Where the energy is below zero, the defect would form until it had moved the Fermi level.", "At a charge of 0 the defect can capture an electron from the conduction-band bottom, which frees 4.71 eV. Its luminescence isn't settled, since its levels aren't, so these numbers are only for information. The atoms then move, by 5.4 amu^½ Å in mass-weighted distance, and give 1.48 eV to phonons, so the emission peaks at 3.23 eV. Of that relaxation, 0.40 eV is the correction for the cell's size, mostly for the ions' polarisation beyond it. The motion and its forces are only those within the cell. By the forces that set off that motion, the phonons' mean energy is 53 meV, and so the Huang–Rhys factor is 28. That makes the band 0.66 eV wide at half its height in the cold, and 0.75 eV at 300 K. The two states' parabolas cross 1.8 eV up, which is the classical barrier to capture without light. Any error in HSE06's gap passes into these energies.", "At a charge of +2, r²SCAN's own state would be stable. It is left out, since this method can't put a further hole's energy on the same footing as the trapped first one's, so the defect may well turn positive.", "These further numbers aren't settled. A state at a charge of +2 isn't counted, since this method can't put a further, loosely held hole on the same footing as the trapped first one. A state at a charge of +1 isn't counted, since the whole cell rearranged. If they are counted, then by r²SCAN's own states, at +2, +1, 0 and −1, without the trapped one, (+2/0) lies 0.69 eV above the valence-band top, and the uncounted state at a charge of +1 misses being stable by 0.51 eV.", "The remaining notes are on the crystal's structure and ground state.", "The crystal lies 7 meV per atom above another structure of this formula, a measured one (COD 1544359) in space group P2_1/c."], "on_the_method": {"known_error": "This sort of defect wasn't checked systematically, but donors' levels deeper than 0.1 eV were 0.4 eV from measured ones on average, and anion vacancies' 0.6 eV; formation energies were 0.5 eV off for Schottky and Frenkel pairs, nearly all in halides, and a like calculation of neutral oxygen vacancies was 0.8 eV off."}}, "run_times": {"this_property": ["Our DFT code, HSE06 single point with band energies (10 atoms, 4×4×4 k-mesh, bands at 3 k-points): 43 s on 16 vCPUs (AMD EPYC).", "Our DFT code, r²SCAN single point with band energies (10 atoms, 5×5×5 k-mesh, bands at 4 k-points): 7 s on 4 vCPUs (AMD EPYC).", "Our DFT code, r²SCAN DFPT Γ-point phonons, permittivity and Born charges with their ground state (10 atoms, 4×4×4 k-mesh, further k-points of its own for the field's response): 16 s on 16 vCPUs (AMD EPYC).", "pydefect, finite-size charge corrections, 19 runs: 2 to 3 s each on 4 vCPUs, summing to 53 s.", "Its runs, timed or not, include those on the perfect crystal, and any on an element, but not those behind its hull of competing phases."]}}